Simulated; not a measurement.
{"formula": "TiAuZn", "space_group": "P-62m", "property": "magnetic ground state among collinear orders", "method": {"name": "r²SCAN", "program": "dft", "known_error": "On metals with no moment on V to Ni or in an f shell in our tests, it told rightly whether a magnet has a net moment or is an antiferromagnet in 4 of 7, gave moments to 7 of 18 that have no magnetic order, and made weak magnets' moments several times too large. Its competing phases and elements may have used any of our builds. Put on one zero, their energies agreed within 0.13 meV per atom in nine of ten, but about one magnetic run in fifty ended in another state."}, "notes": ["The moments are spins alone, and a site's is that within a sphere whose radius is about 0.4 of its atom's shortest bond.", "The values with spin–orbit coupling rest on a further run, with no atom moved and the spins started along c. All the others leave it out.", "The polarisation is averaged over about 0.1 eV.", "r²SCAN can give a metal moments that are too large, or that the real one lacks, and can choose the wrong order."], "caution": "Some of these results are doubtful; see the notes after them.", "values": {"magnetic_order": "ferrimagnetic", "kind_of_order_is_decided_in_this_method": false, "net_moment_μB_per_formula_unit": 0.22, "magnetisation_T": 0.053, "site_moments_μB": {"Ti": [0.64, -0.77]}, "spin_polarisation_at_fermi_level_percent": 4, "with_spin_orbit": {"sizes_of_spin_moments_μB": {"Ti": {"from": 0.65, "to": 0.75}}, "net_spin_moment_μB_per_formula_unit": 0.24}, "without_it_on_the_same_k_points": {"sizes_of_spin_moments_μB": {"Ti": {"from": 0.66, "to": 0.77}}, "net_spin_moment_μB_per_formula_unit": 0.25}, "list_of_orders": [{"order": "the ground state's order (spins opposed in 2/3 of the Ti–Ti pairs at 4.04 Å and 2/3 at 4.82 Å)", "energy_meV_per_magnetic_atom": -8.4}, {"order": "spins opposed in 1/3 of the Ti–Ti pairs at 4.04 Å and 2/3 at 4.82 Å", "energy_meV_per_magnetic_atom": -7.1}, {"order": "spins opposed in 2/3 of the Ti–Ti pairs at 4.04 Å and none at 4.82 Å", "energy_meV_per_magnetic_atom": -2.2}, {"order": "parallel spins", "energy_meV_per_magnetic_atom": 0}]}, "structure": {"cell": {"a": 7.423, "c": 3.031}, "sites": [["Ti", "3f", 0.3751, 0, 0], ["Au", "1a", 0, 0, 0], ["Au", "2d", "1/3", "2/3", 0.5], ["Zn", "3g", 0.7083, 0, 0.5]], "relaxed_in": "r²SCAN", "starting_structure": "a calculated one, made by putting other elements into a structure from the Materials Project or the Crystallography Open Database and relaxing it with the learned potential PET-OMat"}, "ground_state": {"method": "r²SCAN", "program": "dft", "energy_above_hull_meV_per_atom": 13}, "notes_on_the_results": {"notes": ["By their coarse meshes of k-points, the list's energies can be several meV off.", "The crystal lies 13 meV per atom above another structure of this formula, one built by analogy with a form of CeAuZn, in space group P6_3/mmc.", "The magnetic order is undecided, since most of the net moment is that of Ti spins, alone or in chains or layers, on which the other spins' couplings largely cancel, and no order was obtained that differs only in that these alternate. The values are for the one that ends lowest. Spins are parallel out to 3.03 Å, and opposed in 2/3 of the Ti–Ti pairs at 4.04 Å and in 2/3 at 4.82 Å.", "This is the lowest state found from nine collinear starts. The list's distances and energies, per Ti, are from rougher runs with fewer k-points, on the structure relaxed from parallel spins. With the full k-points, and relaxed only where that promised a gain, this state lies 8.8 meV per Ti below parallel spins. Relaxing this order promised next to no gain, so its structure is the one to which the parallel start relaxed. The list leaves out the state without moments, which lies at +88."]}}